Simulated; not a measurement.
{"series": "AlN with 8 X on cation sites, in a cell of 48 formula units, with the dopants in quasi-random arrangement 4, stress-free", "what_changes": "the element X", "about": "These values are gathered from the members' own records, and the series may have further members that aren't given here. A pair of members is compared in the methods that have both. The methods disagree on it if two put it in opposite orders, each by more than any stated margin, and it's otherwise too close to tell if one is within that margin. Signs are counted likewise. A percentage is null where the mean size is within the margin. Agreement between methods doesn't show that they're right.", "quantities": [{"quantity": "the rock salt phase's energy over the wurtzite phase's, in meV per formula unit", "methods_and_checks": ["DFT, from structures that the learned potential PET-MAD proposed. Each semilocal functional has its own relaxations, and any other method is a single point on those of r²SCAN+rVV10. Rock salt's cations are always quasi-random. The nearest checks against measurements follow, for r²SCAN+rVV10. The dopant's share past which rock salt is lower than wurtzite, against where it first appears in films: 33% off on 4 values (mark 25%). This missed our marks. It's 49% against 35 to 40% in AlScN, 37% against 58% in ZnMgO, and 19% against 30% in AlCrN."], "members": [{"member": "Sc", "r²SCAN+rVV10": 200.5, "r²SCAN": 244.2, "PBEsol": 113.5, "LDA": 94.5, "HSE06": 198.6}, {"member": "B", "r²SCAN+rVV10": 413.4, "r²SCAN": 435.3, "PBEsol": 352.3, "LDA": 353.9, "HSE06": 409.4}, {"member": "Y", "r²SCAN+rVV10": 346.2, "r²SCAN": 386.9, "PBEsol": 247.3, "LDA": 240.3, "HSE06": 342.3}, {"member": "La", "note": "No value, as the rock salt phase distorted past our own limit of 0.40 Å rms."}, {"member": "In", "r²SCAN+rVV10": 463.2, "r²SCAN": 507.4, "PBEsol": 383.4, "LDA": 379.5, "HSE06": 472.0}], "agreement": {"margin": 2.0, "all methods": {"on_each_member's_sign": {"agree": 4, "disagree": 0}, "on_each_pair's_order": {"agree": 6, "disagree": 0}}, "r²SCAN against r²SCAN+rVV10": {"on_each_member's_sign": {"agree": 4, "disagree": 0}, "on_each_pair's_order": {"agree": 6, "disagree": 0}, "mean_difference": 37.6, "mean_absolute_difference_as_percent_of_the_mean_size": 10.6, "mean_absolute_difference_in_changes_between_members_as_percent_of_their_mean_size": 8.2}, "PBEsol against r²SCAN+rVV10": {"on_each_member's_sign": {"agree": 4, "disagree": 0}, "on_each_pair's_order": {"agree": 6, "disagree": 0}, "mean_difference": -81.7, "mean_absolute_difference_as_percent_of_the_mean_size": 23.0, "mean_absolute_difference_in_changes_between_members_as_percent_of_their_mean_size": 14.1}, "LDA against r²SCAN+rVV10": {"on_each_member's_sign": {"agree": 4, "disagree": 0}, "on_each_pair's_order": {"agree": 6, "disagree": 0}, "mean_difference": -88.8, "mean_absolute_difference_as_percent_of_the_mean_size": 24.9, "mean_absolute_difference_in_changes_between_members_as_percent_of_their_mean_size": 18.9}, "HSE06 against r²SCAN+rVV10": {"on_each_member's_sign": {"agree": 4, "disagree": 0}, "on_each_pair's_order": {"agree": 6, "disagree": 0}, "mean_difference": -0.25, "mean_absolute_difference_as_percent_of_the_mean_size": 1.3, "mean_absolute_difference_in_changes_between_members_as_percent_of_their_mean_size": 4.7}}}, {"quantity": "the wurtzite phase's gap, in eV", "methods_and_checks": ["DFT, from structures that the learned potential PET-MAD proposed. Each semilocal functional has its own relaxations, and any other method is a single point on those of r²SCAN+rVV10. The gap counts a defect's level. The nearest checks against measurements follow. The HSE06 gap, against AlScN, AlBN, AlYN and ZnMgO films: 12% off on 13 values (mark 10%); the changes are 39% off; 7 of 8 go the right way. This missed our marks."], "members": [{"member": "Sc", "r²SCAN+rVV10": 4.34, "r²SCAN": 4.36, "PBEsol": 3.84, "LDA": 3.84, "HSE06": 5.24}, {"member": "B", "r²SCAN+rVV10": 5.07, "r²SCAN": 5.08, "PBEsol": 4.3, "LDA": 4.59, "HSE06": 5.85}, {"member": "Y", "r²SCAN+rVV10": 3.85, "r²SCAN": 3.88, "PBEsol": 3.23, "LDA": 3.41, "HSE06": 4.61}, {"member": "La", "r²SCAN+rVV10": 2.7, "r²SCAN": 2.73, "PBEsol": 2.17, "LDA": 2.24, "HSE06": 3.51}, {"member": "In", "r²SCAN+rVV10": 3.36, "r²SCAN": 3.36, "PBEsol": 2.79, "LDA": 2.99, "HSE06": 4.14}], "agreement": {"margin": 0.03, "all methods": {"on_each_member's_sign": {"agree": 5, "disagree": 0}, "on_each_pair's_order": {"agree": 10, "disagree": 0}}, "r²SCAN against r²SCAN+rVV10": {"on_each_member's_sign": {"agree": 5, "disagree": 0}, "on_each_pair's_order": {"agree": 10, "disagree": 0}, "mean_difference": 0.018, "mean_absolute_difference_as_percent_of_the_mean_size": 0.5, "mean_absolute_difference_in_changes_between_members_as_percent_of_their_mean_size": 1.4}, "PBEsol against r²SCAN+rVV10": {"on_each_member's_sign": {"agree": 5, "disagree": 0}, "on_each_pair's_order": {"agree": 10, "disagree": 0}, "mean_difference": -0.598, "mean_absolute_difference_as_percent_of_the_mean_size": 15.5, "mean_absolute_difference_in_changes_between_members_as_percent_of_their_mean_size": 11.0}, "LDA against r²SCAN+rVV10": {"on_each_member's_sign": {"agree": 5, "disagree": 0}, "on_each_pair's_order": {"agree": 10, "disagree": 0}, "mean_difference": -0.45, "mean_absolute_difference_as_percent_of_the_mean_size": 11.6, "mean_absolute_difference_in_changes_between_members_as_percent_of_their_mean_size": 5.2}, "HSE06 against r²SCAN+rVV10": {"on_each_member's_sign": {"agree": 5, "disagree": 0}, "on_each_pair's_order": {"agree": 10, "disagree": 0}, "mean_difference": 0.806, "mean_absolute_difference_as_percent_of_the_mean_size": 20.9, "mean_absolute_difference_in_changes_between_members_as_percent_of_their_mean_size": 5.4}}}, {"quantity": "the barrier to uniform reversal by the layered hexagonal structure, in meV per formula unit", "methods_and_checks": ["DFT, from structures that the learned potential PET-MAD proposed. Each semilocal functional has its own relaxations, and any other method is a single point on those of r²SCAN+rVV10. A barrier is its top over the starting state, so it leaves out the larger climb from any lower structure on the way. Barriers have no measured values. The nearest checks against measurements follow, for r²SCAN+rVV10. The steepest slope of a uniform reversal's energy against its polarisation, in stress-free cells, against alloy films' coercive fields: 4.0 times as large on 9 values (mark 50%). This missed our marks. In clamped AlScN it's 6 times. Films switch by nuclei and moving walls. That slope's relative changes, against those of coercive fields: the changes are 39% off; 12 of 14 go the right way. This met our marks."], "members": [{"member": "Sc", "r²SCAN+rVV10": 141.4, "r²SCAN": 150.4, "PBEsol": 110.1, "LDA": 105.9, "HSE06": 139.4}, {"member": "B", "r²SCAN+rVV10": 293.8, "r²SCAN": 296.2, "PBEsol": 275.4, "LDA": 282.8, "HSE06": 295.5}, {"member": "Y", "r²SCAN+rVV10": 200.5, "r²SCAN": 209.4, "PBEsol": 158.5, "LDA": 157.3, "HSE06": 195.2}, {"member": "La", "r²SCAN+rVV10": 269.3, "r²SCAN": 273.8, "PBEsol": 226.2, "LDA": 230.0, "HSE06": 264.1}, {"member": "In", "r²SCAN+rVV10": 296.7, "r²SCAN": 306.3, "PBEsol": 265.2, "LDA": 268.5, "HSE06": 297.5}], "agreement": {"margin": 2.0, "all methods": {"on_each_member's_sign": {"agree": 5, "disagree": 0}, "on_each_pair's_order": {"agree": 9, "disagree": 1}}, "r²SCAN against r²SCAN+rVV10": {"on_each_member's_sign": {"agree": 5, "disagree": 0}, "on_each_pair's_order": {"agree": 10, "disagree": 0}, "mean_difference": 6.88, "mean_absolute_difference_as_percent_of_the_mean_size": 2.9, "mean_absolute_difference_in_changes_between_members_as_percent_of_their_mean_size": 4.7}, "PBEsol against r²SCAN+rVV10": {"on_each_member's_sign": {"agree": 5, "disagree": 0}, "on_each_pair's_order": {"agree": 9, "disagree": 1}, "mean_difference": -33.3, "mean_absolute_difference_as_percent_of_the_mean_size": 13.8, "mean_absolute_difference_in_changes_between_members_as_percent_of_their_mean_size": 14.9}, "LDA against r²SCAN+rVV10": {"on_each_member's_sign": {"agree": 5, "disagree": 0}, "on_each_pair's_order": {"agree": 9, "disagree": 1}, "mean_difference": -31.4, "mean_absolute_difference_as_percent_of_the_mean_size": 13.1, "mean_absolute_difference_in_changes_between_members_as_percent_of_their_mean_size": 18.7}, "HSE06 against r²SCAN+rVV10": {"on_each_member's_sign": {"agree": 5, "disagree": 0}, "on_each_pair's_order": {"agree": 9, "disagree": 0, "too_close_to_tell": 1}, "mean_difference": -2.0, "mean_absolute_difference_as_percent_of_the_mean_size": 1.2, "mean_absolute_difference_in_changes_between_members_as_percent_of_their_mean_size": 5.0}}}, {"quantity": "the barrier on the lowest free path found, in meV per formula unit", "methods_and_checks": ["DFT, from structures that the learned potential PET-MAD proposed. Each semilocal functional has its own relaxations, and any other method is a single point on those of r²SCAN+rVV10. A barrier is its top over the starting state, so it leaves out the larger climb from any lower structure on the way. On a free path the rows of atoms needn't reverse in step, so its barrier depends on the cell's size. The main method is r²SCAN+rVV10. The other methods have only the saddle that is highest in the main one. Barriers have no measured values. The nearest checks against measurements follow, for r²SCAN+rVV10. The steepest slope of a uniform reversal's energy against its polarisation, in stress-free cells, against alloy films' coercive fields: 4.0 times as large on 9 values (mark 50%). This missed our marks. In clamped AlScN it's 6 times. Films switch by nuclei and moving walls. That slope's relative changes, against those of coercive fields: the changes are 39% off; 12 of 14 go the right way. This met our marks."], "members": [{"member": "Sc", "r²SCAN+rVV10": 73.2, "r²SCAN": 70.4, "PBEsol": 71.4, "LDA": 73.8, "HSE06": 70.4}, {"member": "B", "r²SCAN+rVV10": 76.8, "r²SCAN": 72.2, "PBEsol": 76.6, "LDA": 81.0, "HSE06": 73.1}, {"member": "Y", "r²SCAN+rVV10": 56.0, "r²SCAN": 53.0, "PBEsol": 55.4, "LDA": 57.8, "HSE06": 52.7}, {"member": "La", "r²SCAN+rVV10": 35.9, "r²SCAN": 29.4, "PBEsol": 40.0, "LDA": 43.7, "HSE06": 28.8}, {"member": "In", "r²SCAN+rVV10": 90.5, "r²SCAN": 85.6, "PBEsol": 88.5, "LDA": 92.4, "HSE06": 84.9}], "agreement": {"margin": 2.0, "all methods": {"on_each_member's_sign": {"agree": 5, "disagree": 0}, "on_each_pair's_order": {"agree": 9, "disagree": 0, "too_close_to_tell": 1}}, "r²SCAN against r²SCAN+rVV10": {"on_each_member's_sign": {"agree": 5, "disagree": 0}, "on_each_pair's_order": {"agree": 9, "disagree": 0, "too_close_to_tell": 1}, "mean_difference": -4.36, "mean_absolute_difference_as_percent_of_the_mean_size": 6.6, "mean_absolute_difference_in_changes_between_members_as_percent_of_their_mean_size": 7.2}, "PBEsol against r²SCAN+rVV10": {"on_each_member's_sign": {"agree": 5, "disagree": 0}, "on_each_pair's_order": {"agree": 10, "disagree": 0}, "mean_difference": -0.1, "mean_absolute_difference_as_percent_of_the_mean_size": 2.6, "mean_absolute_difference_in_changes_between_members_as_percent_of_their_mean_size": 10.6}, "LDA against r²SCAN+rVV10": {"on_each_member's_sign": {"agree": 5, "disagree": 0}, "on_each_pair's_order": {"agree": 10, "disagree": 0}, "mean_difference": 3.26, "mean_absolute_difference_as_percent_of_the_mean_size": 4.9, "mean_absolute_difference_in_changes_between_members_as_percent_of_their_mean_size": 12.9}, "HSE06 against r²SCAN+rVV10": {"on_each_member's_sign": {"agree": 5, "disagree": 0}, "on_each_pair's_order": {"agree": 10, "disagree": 0}, "mean_difference": -4.5, "mean_absolute_difference_as_percent_of_the_mean_size": 6.8, "mean_absolute_difference_in_changes_between_members_as_percent_of_their_mean_size": 8.4}}}, {"quantity": "the polarisation that reverses by the layered hexagonal structure, in μC/cm²", "methods_and_checks": ["DFT, from structures that the learned potential PET-MAD proposed. Each semilocal functional has its own relaxations, and any other method is a single point on those of r²SCAN+rVV10. The nearest checks against measurements follow, for r²SCAN+rVV10. The polarisation, against the remanent one of AlScN, AlBN, AlYN, AlGdN, GaScN and ZnMgO films: 7% off on 15 values (mark 10%); the changes are 37% off; 6 of 6 go the right way. This met our marks."], "members": [{"member": "Sc", "r²SCAN+rVV10": 123.4, "r²SCAN": 123.5, "PBEsol": 122.3, "LDA": 123.8}, {"member": "B", "r²SCAN+rVV10": 141.1, "r²SCAN": 140.9, "PBEsol": 140.1, "LDA": 142.5}, {"member": "Y", "r²SCAN+rVV10": 118.9, "r²SCAN": 118.8, "PBEsol": 117.7, "LDA": 119.3}, {"member": "La", "r²SCAN+rVV10": 120.2, "r²SCAN": 119.9, "PBEsol": 119.0, "LDA": 120.9}, {"member": "In", "r²SCAN+rVV10": 130.3, "r²SCAN": 129.9, "PBEsol": 129.7, "LDA": 131.9}], "agreement": {"margin": 0.3, "all methods": {"on_each_member's_sign": {"agree": 5, "disagree": 0}, "on_each_pair's_order": {"agree": 10, "disagree": 0}}, "r²SCAN against r²SCAN+rVV10": {"on_each_member's_sign": {"agree": 5, "disagree": 0}, "on_each_pair's_order": {"agree": 10, "disagree": 0}, "mean_difference": -0.18, "mean_absolute_difference_as_percent_of_the_mean_size": 0.2, "mean_absolute_difference_in_changes_between_members_as_percent_of_their_mean_size": 2.2}, "PBEsol against r²SCAN+rVV10": {"on_each_member's_sign": {"agree": 5, "disagree": 0}, "on_each_pair's_order": {"agree": 10, "disagree": 0}, "mean_difference": -1.02, "mean_absolute_difference_as_percent_of_the_mean_size": 0.8, "mean_absolute_difference_in_changes_between_members_as_percent_of_their_mean_size": 2.6}, "LDA against r²SCAN+rVV10": {"on_each_member's_sign": {"agree": 5, "disagree": 0}, "on_each_pair's_order": {"agree": 10, "disagree": 0}, "mean_difference": 0.9, "mean_absolute_difference_as_percent_of_the_mean_size": 0.7, "mean_absolute_difference_in_changes_between_members_as_percent_of_their_mean_size": 6.2}}}]}